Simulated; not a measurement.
{"formula": "Y3S4", "space_group": "I4/mmm", "property": "electric field gradients and quadrupole couplings", "method": {"name": "r²SCAN", "program": "dft", "known_error": "In our tests on 74 crystals, 83 quadrupole couplings of various elements lay typically 10% from the measured ones, and within 25% four times in five, though small ones can be far off."}, "notes": ["The gradients are for atoms at rest. Vzz is the tensor's principal value of largest size. A coupling is the size of eQVzz/h, for the isotope's tabulated quadrupole moment Q (Stone, IAEA, INDC(NDS)-0833, 2021). A site's number counts its element's sites in the structure's order."], "caution": "Some of these results are doubtful; see the notes after them.", "structure": {"cell": {"a": 5.504, "c": 10.952}, "sites": [["Y", "2a", 0, 0, 0], ["Y", "4d", 0, 0.5, 0.25], ["S", "4c", 0, 0.5, 0], ["S", "4e", 0, 0, 0.249]], "relaxed_in": "r²SCAN", "starting_structure": "a guess, made by putting other elements into another crystal's structure, and relaxing or resizing it with learned potentials"}, "values": {"sites": {"Y1": {"Vzz_1e21_V_per_m2": -2.05, "asymmetry": 0.0}, "Y2": {"Vzz_1e21_V_per_m2": -2.11, "asymmetry": 0.0}, "S1": {"Vzz_1e21_V_per_m2": -4.05, "asymmetry": 0.04, "Vzz_axis": "at right angles to c", "isotope": "33S", "quadrupole_coupling_size_MHz": 6.8, "highest_NQR_line_MHz": 3.4}, "S2": {"Vzz_1e21_V_per_m2": -2.24, "asymmetry": 0.0, "Vzz_axis": "along c (towards a neighbouring Y)", "isotope": "33S", "quadrupole_coupling_size_MHz": 3.76, "highest_NQR_line_MHz": 1.88}}}, "ground_state": {"method": "r²SCAN", "program": "dft", "energy_above_hull_meV_per_atom": 37, "magnetic_order": "none"}, "notes_on_the_results": {"notes": ["By Löwdin's projections, S1's p orbital along the axis of Vzz holds 1.68 electrons, and the two across it 1.57 each on average; S2's p orbital along the axis of Vzz holds 1.61 electrons, and the two across it 1.57 each on average. These counts move charge from anions to cations, so they compare only between sites with like neighbours, and to about 0.03 electron. In our tests an imbalance of under 0.2 electron followed the gradient poorly.", "At Y1 and Y2, a coarser mesh of k-points may change the gradient by up to a quarter, or by 0.04 × 10²¹ V/m² where it is small.", "The remaining notes are on the crystal's structure and ground state.", "Another structure of this formula, one built by analogy with a form of Y₃Se₂S₂, in space group C2/m, lies 37 meV per atom below the crystal."]}, "run_times": {"this_property": ["r²SCAN single point with electric field gradients (7 atoms, 15×15×15 k-mesh): 7 s on 16 vCPUs (AMD EPYC).", "r²SCAN single point with electric field gradients (7 atoms, 1,024 k-points): 14 s on 4 vCPUs (Intel Xeon).", "r²SCAN single point (7 atoms, 600 k-points): 9 s on 4 vCPUs (Intel Xeon).", "Together these used 3.4 vCPU-minutes."]}}